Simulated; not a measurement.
{"material": "amorphous SiO₂/largely crystalline HfO₂ with an oxide layer of 75% Ra and 25% Y", "family": "dipole layers between amorphous silica and largely crystalline hafnia", "design": {"dopant": "Ra", "codopant": "Y", "share": 25}, "added_cations_1e14_per_cm2": {"Ra": 5.44, "Y": 1.81}, "method": "Learned potentials made this structure. NEP89 quenched the two films, and PET-MAD relaxed them, and then, with every mass set to 25 u, melted the middle of the stack at 5000 K, held it at 3200 K for 4.5 ps, cooled it to 1400 K in 9 ps and then to 100 K, and relaxed it. r²SCAN at 500 eV (PAW, Γ point, dipole correction) then relaxed it for up to 12 steps, towards 0.12 eV/Å. Atoms tagged 0 stayed where the potentials put them, and those tagged 2 moved as one body. The undoped stacks' and crystalline oxides' values were calculated beforehand in the DFT code, with the same PAW files. A threshold shift is the vacuum step of a blank, which is the same stack with a layer of HfO₂, less this stack's.", "check_against_measurements": "This method missed its check: for six elements, differences between mean shifts were 0.32 V off, where 0.25 was allowed and predicting no change gives 0.44. That supports a large change's direction, and not its size. The other quantities are unchecked. No measured shift was compared for Ra. Measured with Y alone, in other stacks: −0.14 V for 0.1 nm of its oxide, and −0.22 V for 0.7 nm (Zheng et al., IEEE Transactions on Electron Devices, 2022).", "limits": "There is no silicon channel, gate metal or fixed charge, and the layer was put at the interface by hand. The potentials have no explicit long-range electrostatics. PET-MAD's energies favour large dipoles more than r²SCAN's do, so it probably exaggerates differences between layers. The slab's free faces can set its gap. The melt's height is fixed by an assumed volume for each oxide, which the added thickness mostly repeats.", "note": "This is one small glass. Its step scatters from glass to glass by 0.6 to 1.2 V, depending on the layer, so only the mean of many is a prediction. A state's shares are as the DFT code divides it among the atoms, and another division would give other shares.", "zero_of_the_shifts": "The blank only adds HfO₂ to HfO₂, which should shift nothing, yet its vacuum step lies 0.26 ± 0.05 V from that of the stack with no layer, for an unknown cause. So the zero of these shifts is unsure by about that much, and those from the blank were mostly more negative than the measured ones.", "threshold_shift_of_all_cells_V": {"mean": -0.952, "standard_error": 0.089, "cells": 128, "mean_from_the_stack_with_no_layer": -0.687}, "r2SCAN": {"vacuum_step_hafnia_less_silica_eV": 1.049, "slab_gap_eV": 3.898, "highest_filled_state_shares": {"Si": 0.0, "O": 0.94, "Hf": 0.06, "Ra": 0.0, "Y": 0.0}, "lowest_empty_state_shares": {"Si": 0.08, "O": 0.65, "Hf": 0.14, "Ra": 0.11, "Y": 0.02}, "threshold_shift_V": -1.445, "largest_force_left_eV_per_angstrom": 0.072, "dopants": {"Ra": {"effective_coordination_number": 6.11, "oxygen_bond_angstrom": 2.822, "share_of_its_oxygens_on_Si": 0.52, "share_of_its_oxygens_on_Hf": 0.66}, "Y": {"effective_coordination_number": 4.9, "oxygen_bond_angstrom": 2.205, "share_of_its_oxygens_on_Si": 0.45, "share_of_its_oxygens_on_Hf": 0.45}}, "Si_O_Si_bridges": 41, "oxygens_on_one_Si": 14, "O_O_bonds": 0}, "structure_from_the_learned_potentials": {"cell_angstrom": [10.5, 10.5, 31.0], "elements": "Si O O Si Si Si Si O O Si Si O Si O O O O O O Si O O Si O O O O Si O Si O Si O O O O O O Si O O O Si O Si O Si Si O Si O Si Si O O Si O O O O O O O Si O Si O O O O O O O O O O Hf O O O O O O Hf Hf O Hf Hf Hf Hf O Hf O O Hf Hf Hf O O O O O O Hf Hf O O O O O O O Hf O O Hf O O O O O Hf O Hf O O O O O O O Hf O Hf O Hf Hf O O O Hf O Hf Hf Ra Y O Ra O Ra O O Y O O Ra O O O Ra Ra", "tags": "11100111110010101000110110011010100010101011100001110010100110110111010111121121121111111211121121112122112111212211122121112212122112112111221111111111111111111", "positions_angstrom": [[8.439, 9.32, 12.811], [4.462, 4.402, 10.874], [5.639, 8.421, 11.548], [3.596, 3.694, 6.65], [5.059, 10.08, 8.47], [9.078, 3.754, 11.944], [9.41, 2.052, 16.138], [9.825, 9.97, 12.287], [8.702, 8.769, 14.294], [1.654, 7.375, 11.76], [6.963, 6.134, 8.237], [6.933, 4.547, 8.528], [0.278, 9.889, 10.99], [4.485, 0.013, 5.26], [8.874, 2.338, 12.649], [4.47, 0.942, 7.774], [0.094, 3.877, 11.309], [0.477, 1.61, 7.917], [4.698, 9.013, 7.322], [1.615, 8.083, 7.109], [4.219, 5.197, 13.427], [10.207, 5.801, 9.385], [4.222, 6.594, 6.603], [4.205, 9.657, 9.744], [8.072, 3.839, 10.677], [10.227, 4.294, 7.259], [6.672, 10.283, 8.636], [4.232, 9.128, 11.245], [1.58, 0.326, 11.157], [5.058, 1.201, 6.256], [9.558, 4.927, 18.208], [3.952, 9.093, 5.858], [9.956, 10.424, 9.724], [4.401, 7.62, 5.322], [2.312, 8.982, 5.9], [0.42, 6.954, 7.036], [0.417, 1.639, 15.774], [8.428, 6.353, 7.535], [4.372, 3.233, 9.719], [5.656, 6.439, 7.345], [1.704, 5.88, 11.025], [4.059, 3.789, 8.198], [2.895, 1.161, 11.539], [3.385, 2.057, 10.298], [7.252, 3.266, 9.424], [4.502, 2.638, 5.806], [7.608, 0.792, 7.738], [0.862, 3.185, 7.734], [8.03, 2.126, 8.609], [6.735, 7.272, 11.196], [0.726, 8.342, 10.837], [0.742, 4.856, 10.189], [9.959, 5.845, 7.775], [2.048, 3.235, 6.634], [8.056, 7.899, 11.972], [10.395, 0.1, 8.171], [6.901, 7.017, 9.624], [1.39, 3.783, 9.161], [3.802, 5.15, 6.002], [3.163, 8.009, 11.633], [7.227, 10.373, 12.71], [8.996, 0.065, 7.308], [2.675, 2.024, 12.879], [5.248, 4.686, 12.316], [0.916, 9.347, 7.91], [9.91, 5.041, 16.63], [5.848, 2.557, 9.805], [6.352, 5.927, 12.016], [6.688, 1.162, 6.421], [3.984, 0.007, 12.115], [2.917, 7.122, 7.518], [9.025, 4.934, 13.007], [1.644, 0.94, 21.544], [4.29, 4.772, 17.947], [2.656, 9.1, 19.387], [6.735, 0.216, 25.74], [4.719, 3.707, 19.631], [2.914, 0.212, 15.876], [8.665, 5.993, 24.1], [9.092, 7.565, 22.024], [1.224, 0.798, 18.889], [9.929, 3.952, 23.359], [7.793, 10.181, 19.661], [9.727, 0.413, 19.367], [2.532, 5.53, 17.392], [4.058, 10.477, 21.774], [4.343, 8.431, 18.263], [3.617, 1.479, 14.606], [0.198, 2.327, 22.335], [5.263, 5.793, 24.61], [1.685, 3.956, 18.425], [5.519, 2.302, 22.822], [9.174, 4.807, 20.796], [3.576, 9.384, 24.568], [6.216, 10.185, 20.958], [10.268, 5.91, 22.714], [7.602, 7.571, 23.394], [3.312, 3.059, 15.679], [10.115, 8.966, 18.314], [9.235, 6.389, 16.076], [6.648, 4.794, 25.584], [0.983, 5.107, 16.117], [0.368, 7.494, 23.864], [5.495, 9.835, 24.55], [5.093, 6.572, 21.313], [6.439, 8.308, 21.643], [7.409, 2.659, 23.651], [6.242, 6.051, 22.886], [0.681, 6.63, 20.895], [5.789, 8.806, 17.015], [1.987, 2.456, 23.485], [3.686, 5.123, 20.776], [2.74, 0.528, 23.313], [6.061, 7.863, 24.72], [6.499, 6.409, 15.117], [0.904, 8.235, 19.671], [6.243, 4.676, 20.684], [6.381, 0.248, 22.933], [4.621, 4.08, 23.587], [10.415, 9.571, 20.853], [3.509, 6.524, 25.112], [2.85, 4.076, 22.459], [5.268, 7.176, 19.374], [7.172, 1.702, 13.459], [8.544, 9.25, 24.012], [9.888, 0.784, 23.455], [9.224, 3.691, 15.988], [8.9, 2.38, 25.69], [3.673, 7.475, 22.314], [1.836, 5.619, 23.078], [4.456, 1.27, 24.137], [0.448, 4.942, 19.751], [1.206, 3.734, 21.188], [8.178, 0.908, 24.571], [4.019, 2.624, 21.362], [10.163, 9.207, 22.865], [8.302, 4.035, 24.785], [9.417, 2.017, 20.625], [1.276, 6.56, 18.51], [6.671, 3.305, 18.576], [2.459, 7.651, 23.868], [1.454, 9.583, 23.616], [3.041, 0.613, 20.11], [7.76, 3.407, 20.237], [6.342, 0.821, 17.385], [2.034, 2.071, 17.335], [3.298, 7.348, 16.831], [0.558, 9.112, 15.722], [6.527, 1.916, 20.986], [4.747, 8.045, 14.622], [5.548, 1.268, 14.691], [1.272, 7.247, 13.3], [8.306, 6.589, 14.102], [6.092, 3.376, 12.867], [8.182, 1.506, 15.204], [1.662, 4.49, 13.621], [4.947, 10.136, 19.364], [3.814, 1.986, 18.768], [9.111, 1.446, 17.643], [7.877, 7.322, 18.511], [5.945, 4.182, 15.969]]}, "structure_after_r2SCAN": {"cell_angstrom": [10.5, 10.5, 31.0], "elements": "Si O O Si Si Si Si O O Si Si O Si O O O O O O Si O O Si O O O O Si O Si O Si O O O O O O Si O O O Si O Si O Si Si O Si O Si Si O O Si O O O O O O O Si O Si O O O O O O O O O O Hf O O O O O O Hf Hf O Hf Hf Hf Hf O Hf O O Hf Hf Hf O O O O O O Hf Hf O O O O O O O Hf O O Hf O O O O O Hf O Hf O O O O O O O Hf O Hf O Hf Hf O O O Hf O Hf Hf Ra Y O Ra O Ra O O Y O O Ra O O O Ra Ra", "tags": "11100111110010101000110110011010100010101011100001110010100110110111010111121121121111111211121121112122112111212211122121112212122112112111221111111111111111111", "positions_angstrom": [[8.372, 9.299, 12.821], [4.467, 4.401, 10.84], [5.593, 8.423, 11.542], [3.596, 3.694, 6.65], [5.059, 10.08, 8.47], [9.008, 3.729, 11.972], [9.163, 1.906, 16.311], [9.765, 9.944, 12.284], [8.597, 8.701, 14.286], [1.632, 7.344, 11.764], [6.963, 6.134, 8.237], [6.933, 4.547, 8.528], [0.225, 9.85, 11.0], [4.485, 0.013, 5.26], [8.756, 2.348, 12.732], [4.47, 0.942, 7.774], [0.014, 3.786, 11.27], [0.477, 1.61, 7.917], [4.698, 9.013, 7.322], [1.615, 8.083, 7.109], [4.072, 5.151, 13.377], [10.188, 5.776, 9.382], [4.222, 6.594, 6.603], [4.194, 9.651, 9.724], [8.005, 3.812, 10.698], [10.227, 4.294, 7.259], [6.672, 10.283, 8.636], [4.189, 9.115, 11.227], [1.53, 0.294, 11.122], [5.058, 1.201, 6.256], [9.438, 5.102, 18.26], [3.952, 9.093, 5.858], [9.933, 10.392, 9.707], [4.401, 7.62, 5.322], [2.312, 8.982, 5.9], [0.42, 6.954, 7.036], [0.118, 1.4, 15.88], [8.428, 6.353, 7.535], [4.35, 3.217, 9.729], [5.656, 6.439, 7.345], [1.632, 5.831, 11.068], [4.059, 3.789, 8.198], [2.825, 1.142, 11.545], [3.355, 2.045, 10.312], [7.222, 3.255, 9.426], [4.502, 2.638, 5.806], [7.608, 0.792, 7.738], [0.862, 3.185, 7.734], [8.03, 2.126, 8.609], [6.678, 7.266, 11.199], [0.667, 8.297, 10.856], [0.691, 4.811, 10.214], [9.959, 5.845, 7.775], [2.048, 3.235, 6.634], [8.001, 7.907, 11.932], [10.395, 0.1, 8.171], [6.865, 7.011, 9.618], [1.39, 3.783, 9.161], [3.802, 5.15, 6.002], [3.127, 7.969, 11.531], [7.195, 10.394, 12.728], [8.996, 0.065, 7.308], [2.557, 1.995, 12.876], [5.172, 4.677, 12.332], [0.916, 9.347, 7.91], [9.722, 4.996, 16.672], [5.819, 2.52, 9.756], [6.277, 5.932, 12.024], [6.688, 1.162, 6.421], [3.911, -0.022, 12.098], [2.917, 7.122, 7.518], [9.035, 4.962, 12.976], [1.367, 0.57, 21.622], [4.073, 4.38, 18.066], [2.386, 8.799, 19.437], [6.444, -0.157, 25.811], [4.484, 3.307, 19.714], [2.744, 0.083, 15.828], [8.374, 5.619, 24.17], [8.793, 7.2, 22.106], [0.962, 0.497, 18.964], [9.638, 3.579, 23.429], [7.536, 9.807, 19.691], [9.478, 0.055, 19.428], [2.353, 5.149, 17.438], [3.782, 10.103, 21.851], [4.058, 8.056, 18.324], [3.416, 1.445, 14.646], [-0.082, 1.95, 22.408], [4.972, 5.419, 24.68], [1.326, 3.6, 18.382], [5.223, 1.927, 22.89], [8.921, 4.378, 20.766], [3.285, 9.011, 24.638], [5.938, 9.828, 21.005], [9.984, 5.542, 22.79], [7.311, 7.197, 23.464], [2.993, 2.972, 15.744], [9.945, 8.623, 18.363], [9.045, 6.294, 16.006], [6.357, 4.421, 25.654], [0.768, 5.027, 16.139], [0.077, 7.12, 23.934], [5.204, 9.462, 24.62], [4.798, 6.21, 21.374], [6.159, 7.936, 21.685], [7.118, 2.286, 23.721], [5.93, 5.697, 22.955], [0.331, 6.288, 20.974], [5.463, 8.478, 17.079], [1.696, 2.082, 23.555], [3.428, 4.725, 20.863], [2.449, 0.154, 23.383], [5.77, 7.49, 24.79], [6.29, 6.206, 15.032], [0.675, 7.879, 19.729], [5.967, 4.2, 20.889], [6.09, -0.125, 23.003], [4.33, 3.706, 23.657], [10.168, 9.2, 20.921], [3.218, 6.151, 25.182], [2.564, 3.703, 22.529], [4.984, 6.789, 19.431], [7.042, 1.688, 13.537], [8.253, 8.877, 24.082], [9.597, 0.411, 23.526], [9.029, 3.561, 16.246], [8.609, 2.006, 25.76], [3.37, 7.108, 22.361], [1.545, 5.245, 23.148], [4.165, 0.897, 24.207], [0.239, 4.623, 19.804], [0.924, 3.366, 21.256], [7.886, 0.535, 24.641], [3.712, 2.22, 21.433], [9.875, 8.839, 22.936], [8.011, 3.662, 24.855], [9.124, 1.582, 20.746], [1.414, 6.186, 18.79], [6.422, 2.945, 18.682], [2.168, 7.278, 23.938], [1.163, 9.209, 23.686], [2.782, 0.276, 20.185], [7.481, 3.0, 20.352], [6.1, 0.478, 17.428], [1.782, 1.714, 17.376], [3.058, 6.982, 16.827], [0.418, 8.797, 15.727], [6.221, 1.49, 21.052], [4.367, 7.722, 14.61], [5.347, 1.361, 14.702], [1.346, 7.27, 13.323], [8.067, 6.521, 14.099], [6.037, 3.387, 12.866], [7.91, 1.511, 15.325], [1.478, 4.454, 13.663], [4.681, 9.774, 19.428], [3.551, 1.635, 18.826], [8.833, 1.224, 17.778], [7.609, 7.14, 18.705], [5.805, 4.01, 16.089]]}, "run_times": ["melt and quench of 2 cells with the learned potential PET-MAD, 64 runs (161 atoms): 4,298 to 8,013 s each on 4 vCPUs (AMD EPYC).", "r²SCAN relaxation, 128 runs (161 atoms): 317 to 2,439 s each on 16 vCPUs (AMD EPYC, Intel Xeon).", "HSE06 single point, 4 runs (161 atoms): 705 to 939 s each on 16 vCPUs (AMD EPYC, Intel Xeon)."]}